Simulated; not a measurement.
{"material": "amorphous SiO₂/largely crystalline HfO₂ with an oxide layer of 50% Ag and 50% Lu, at 10.9×10¹⁴ cations/cm²", "family": "thinner and thicker dipole layers between amorphous silica and largely crystalline hafnia", "design": {"dopant": "Lu", "codopant": "Ag", "share": 50, "cations": 12}, "added_cations_1e14_per_cm2": {"Ag": 5.44, "Lu": 5.44}, "method": "Learned potentials made this structure. NEP89 quenched the two films, and PET-MAD relaxed them, and then, with every mass set to 25 u, melted the middle of the stack at 5000 K, held it at 3200 K for 4.5 ps, cooled it to 1400 K in 9 ps and then to 100 K, and relaxed it. r²SCAN at 500 eV (PAW, Γ point, dipole correction) then relaxed it for up to 12 steps, towards 0.12 eV/Å. Atoms tagged 0 stayed where the potentials put them, and those tagged 2 moved as one body. The undoped stacks' and crystalline oxides' values were calculated beforehand in the DFT code, with the same PAW files. A threshold shift is the vacuum step of a blank, which is the same stack with a layer of HfO₂, less this stack's. The blank's layer has as many cations as this one. What HSE06 adds to the blank is taken from a blank with eight. No cell was tested for whether bonds still join the silica to the hafnia.", "check_against_measurements": "At this dose the method failed its check. With La, Al and Y, mean shifts from the blank were 0.37 V off, where predicting no shift gives 0.29, though the three came out in the measured order. From the stack with no layer, which wasn't the check's zero, they were 0.20 V off. The measured values were interpolated or scaled from other doses, and the other elements and quantities are unchecked at this one. No measured shift was compared for Ag. No measured shift was compared for Lu.", "limits": "There is no silicon channel, gate metal or fixed charge, and the layer was put at the interface by hand. The potentials have no explicit long-range electrostatics. PET-MAD's energies favour large dipoles more than r²SCAN's do, so it probably exaggerates differences between layers. The slab's free faces can set its gap. The melt's height is fixed by an assumed volume for each oxide, which the added thickness mostly repeats.", "note": "This is one small glass. Its step scatters from glass to glass by 0.6 to 1.2 V, depending on the layer, so only the mean of many is a prediction. A state's shares are as the DFT code divides it among the atoms, and another division would give other shares.", "zero_of_the_shifts": "The blank only adds HfO₂ to HfO₂, which should shift nothing, yet its vacuum step lies 0.41 ± 0.05 V from that of the stack with no layer, for an unknown cause. So the zero of these shifts is unsure by about that much, and those from the blank were mostly more negative than the measured ones.", "threshold_shift_of_all_cells_V": {"mean": -1.001, "standard_error": 0.092, "cells": 122, "mean_from_the_stack_with_no_layer": -0.573}, "r2SCAN": {"vacuum_step_hafnia_less_silica_eV": -1.476, "slab_gap_eV": 2.28, "highest_filled_state_shares": {"Si": 0.0, "O": 0.43, "Hf": 0.01, "Lu": 0.02, "Ag": 0.54}, "lowest_empty_state_shares": {"Si": 0.02, "O": 0.41, "Hf": 0.02, "Lu": 0.06, "Ag": 0.49}, "threshold_shift_V": -0.129, "largest_force_left_eV_per_angstrom": 0.068, "dopants": {"Ag": {"effective_coordination_number": 2.85, "oxygen_bond_angstrom": 2.247, "share_of_its_oxygens_on_Si": 0.53, "share_of_its_oxygens_on_Hf": 0.33}, "Lu": {"effective_coordination_number": 5.04, "oxygen_bond_angstrom": 2.183, "share_of_its_oxygens_on_Si": 0.38, "share_of_its_oxygens_on_Hf": 0.54}}, "Si_O_Si_bridges": 42, "oxygens_on_one_Si": 12, "O_O_bonds": 0}, "structure_from_the_learned_potentials": {"cell_angstrom": [10.5, 10.5, 30.0], "elements": "Si Si Si O Si O Si O O O O Si Si Si Si O O Si O Si Si O O Si O Si O O Si O O Si O Si O Si Si O Si Si Si O O O O O O O O Si O O O O Si O O O O O O O O O O O O O O O O O O Hf Hf O O O O O O O O O Hf O O O O O O O O Hf O O O Hf O Hf O O Hf O Hf Hf Hf O O O Hf O O Hf Hf O O Hf O O Hf Hf O O O Hf Hf O O Hf Hf O Hf O O O O Hf Hf O O Hf O O O Lu Lu O O Lu O O Ag Lu Ag Ag Ag O O O Ag O O Ag O O Lu Lu", "tags": "101111000111011101011101101001101000010001110000010101001001000001010111211112112111222122212111221211221122222222112222112121111211212112121221111111111111111111111111", "positions_angstrom": [[2.048, 4.675, 10.97], [4.583, 10.281, 6.355], [5.526, 6.054, 11.249], [0.711, 1.019, 11.064], [9.7, 6.965, 12.54], [8.338, 4.163, 10.298], [7.96, 3.932, 8.741], [3.571, 0.845, 5.597], [2.392, 4.998, 7.859], [0.407, 4.744, 16.659], [5.839, 6.874, 9.898], [7.166, 6.259, 13.719], [2.43, 1.911, 6.114], [1.674, 10.26, 10.71], [4.453, 3.114, 10.652], [2.957, 0.482, 9.973], [4.439, 0.126, 7.958], [10.294, 3.258, 16.24], [9.932, 1.533, 7.614], [9.622, 4.132, 11.285], [9.657, 1.146, 11.441], [4.493, 6.92, 12.146], [4.771, 2.489, 9.136], [4.729, 7.815, 13.49], [5.138, 4.551, 10.831], [3.667, 1.329, 8.76], [2.783, 5.914, 10.138], [2.744, 3.464, 5.686], [8.448, 7.494, 6.912], [8.407, 7.332, 13.482], [2.092, 9.552, 12.087], [3.612, 7.319, 6.642], [0.234, 3.278, 14.621], [7.721, 10.218, 6.174], [0.664, 5.128, 5.994], [2.115, 6.365, 8.691], [6.062, 6.389, 8.381], [9.463, 2.68, 11.996], [2.249, 4.91, 6.234], [8.604, 1.15, 8.467], [9.87, 1.815, 6.01], [2.854, 3.316, 10.609], [0.764, 9.235, 9.738], [9.614, 7.66, 11.054], [9.361, 3.34, 5.672], [0.924, 1.578, 5.545], [7.606, 2.42, 8.282], [9.434, 7.773, 8.19], [8.337, 8.736, 5.872], [10.317, 7.908, 9.565], [4.711, 6.505, 7.521], [4.78, 2.246, 11.993], [7.852, 10.403, 7.786], [9.225, 0.168, 12.643], [9.651, 4.77, 6.416], [9.295, 4.494, 7.989], [0.652, 6.583, 9.276], [6.132, 10.405, 5.828], [3.072, 6.178, 5.586], [9.638, 5.316, 12.416], [4.128, 8.732, 6.056], [7.008, 7.414, 7.606], [8.808, 6.131, 6.082], [6.715, 4.896, 8.37], [2.352, 7.602, 7.652], [0.474, 7.256, 13.513], [8.712, 0.802, 5.43], [2.102, 4.92, 12.552], [2.51, 1.845, 7.741], [8.83, 0.897, 10.046], [6.827, 5.868, 12.178], [0.527, 4.283, 10.519], [8.652, 1.754, 24.496], [3.283, 6.821, 20.244], [8.481, 10.472, 20.359], [10.11, 7.199, 18.802], [4.466, 1.714, 20.973], [8.622, 3.504, 22.542], [4.444, 3.402, 19.066], [7.452, 5.504, 20.011], [0.968, 8.74, 24.57], [5.071, 7.021, 19.03], [7.41, 8.519, 20.011], [2.014, 5.272, 20.676], [4.777, 5.242, 23.026], [8.656, 8.746, 24.506], [8.62, 10.493, 22.55], [9.798, 3.47, 18.939], [5.897, 3.495, 22.73], [3.407, 1.746, 24.508], [8.625, 7.004, 22.54], [7.273, 1.766, 20.792], [0.652, 6.998, 22.74], [3.01, 3.486, 20.516], [6.97, 3.346, 18.781], [9.782, 5.25, 20.886], [3.408, 8.737, 24.496], [7.366, 6.995, 24.122], [1.918, 1.735, 20.668], [10.032, 5.25, 23.027], [3.796, 2.104, 16.734], [6.955, 0.169, 18.829], [7.361, 3.5, 24.122], [3.373, 6.975, 22.548], [8.811, 7.073, 20.421], [3.042, 10.493, 20.446], [10.032, 8.745, 23.039], [3.367, 10.499, 22.551], [3.368, 3.486, 22.542], [3.406, 5.233, 24.502], [10.033, 1.747, 23.034], [0.966, 1.748, 24.564], [0.963, 5.248, 24.56], [7.364, 10.497, 24.13], [5.645, 8.985, 19.052], [5.274, 4.777, 17.089], [0.645, 3.497, 22.744], [2.117, 10.493, 24.14], [6.217, 8.743, 24.554], [0.646, 10.495, 22.756], [8.451, 3.55, 20.363], [5.723, 5.076, 19.081], [6.211, 5.246, 24.551], [4.995, 9.109, 17.103], [8.653, 5.254, 24.493], [3.336, 3.937, 17.188], [5.823, 1.77, 19.448], [6.197, 1.801, 14.86], [9.753, 1.689, 20.793], [2.116, 6.989, 24.133], [0.677, 8.958, 18.457], [2.106, 8.515, 19.896], [4.776, 1.747, 23.032], [9.782, 8.845, 20.946], [6.214, 1.752, 24.555], [9.817, 10.462, 18.792], [4.404, 0.213, 18.98], [4.784, 8.741, 23.029], [0.52, 1.788, 19.041], [5.892, 10.496, 22.746], [4.5, 8.849, 20.821], [2.116, 3.493, 24.131], [5.898, 6.992, 22.731], [4.595, 5.185, 20.85], [0.533, 1.998, 16.961], [1.166, 5.214, 14.408], [0.652, 5.219, 18.868], [2.773, 5.932, 18.356], [3.07, 0.189, 14.692], [3.243, 0.039, 16.932], [1.484, 9.008, 16.643], [2.98, 4.641, 15.337], [3.922, 3.724, 13.586], [4.789, 0.832, 13.583], [8.556, 1.689, 14.264], [1.75, 1.803, 14.541], [7.376, 9.696, 12.898], [5.93, 7.118, 14.347], [7.413, 4.986, 14.619], [5.262, 9.323, 13.129], [6.281, 0.123, 16.221], [1.925, 3.384, 18.721], [8.698, 3.014, 16.283], [3.708, 7.109, 16.602], [3.377, 7.785, 14.363], [1.88, 0.206, 18.675], [1.741, 8.998, 14.067], [6.75, 3.587, 15.963]]}, "structure_after_r2SCAN": {"cell_angstrom": [10.5, 10.5, 30.0], "elements": "Si Si Si O Si O Si O O O O Si Si Si Si O O Si O Si Si O O Si O Si O O Si O O Si O Si O Si Si O Si Si Si O O O O O O O O Si O O O O Si O O O O O O O O O O O O O O O O O O Hf Hf O O O O O O O O O Hf O O O O O O O O Hf O O O Hf O Hf O O Hf O Hf Hf Hf O O O Hf O O Hf Hf O O Hf O O Hf Hf O O O Hf Hf O O Hf Hf O Hf O O O O Hf Hf O O Hf O O O Lu Lu O O Lu O O Ag Lu Ag Ag Ag O O O Ag O O Ag O O Lu Lu", "tags": "101111000111011101011101101001101000010001110000010101001001000001010111211112112111222122212111221211221122222222112222112121111211212112121221111111111111111111111111", "positions_angstrom": [[2.046, 4.697, 10.922], [4.583, 10.281, 6.355], [5.551, 6.069, 11.225], [0.726, 1.082, 11.005], [9.656, 7.057, 12.46], [8.329, 4.194, 10.292], [7.96, 3.932, 8.741], [3.571, 0.845, 5.597], [2.392, 4.998, 7.859], [0.304, 4.869, 16.372], [5.933, 6.904, 9.901], [7.149, 6.333, 13.718], [2.43, 1.911, 6.114], [1.65, 10.297, 10.634], [4.453, 3.174, 10.594], [2.97, 0.495, 9.967], [4.439, 0.126, 7.958], [10.372, 3.331, 15.929], [9.932, 1.533, 7.614], [9.622, 4.168, 11.265], [9.679, 1.194, 11.411], [4.502, 6.964, 12.06], [4.771, 2.489, 9.136], [4.728, 7.905, 13.364], [5.12, 4.617, 10.71], [3.667, 1.329, 8.76], [2.809, 5.922, 10.103], [2.744, 3.464, 5.686], [8.448, 7.494, 6.912], [8.335, 7.433, 13.354], [2.035, 9.538, 11.976], [3.612, 7.319, 6.642], [0.318, 3.405, 14.335], [7.721, 10.218, 6.174], [0.664, 5.128, 5.994], [2.115, 6.365, 8.691], [6.062, 6.389, 8.381], [9.457, 2.712, 11.968], [2.249, 4.91, 6.234], [8.604, 1.15, 8.467], [9.87, 1.815, 6.01], [2.851, 3.332, 10.587], [0.738, 9.318, 9.632], [9.577, 7.767, 10.995], [9.361, 3.34, 5.672], [0.924, 1.578, 5.545], [7.606, 2.42, 8.282], [9.434, 7.773, 8.19], [8.337, 8.736, 5.872], [10.324, 7.967, 9.53], [4.711, 6.505, 7.521], [4.854, 2.346, 11.921], [7.852, 10.403, 7.786], [9.314, 0.162, 12.602], [9.651, 4.77, 6.416], [9.295, 4.494, 7.989], [0.674, 6.636, 9.317], [6.132, 10.405, 5.828], [3.072, 6.178, 5.586], [9.639, 5.408, 12.346], [4.128, 8.732, 6.056], [7.008, 7.414, 7.606], [8.808, 6.131, 6.082], [6.715, 4.896, 8.37], [2.352, 7.602, 7.652], [0.41, 7.388, 13.438], [8.712, 0.802, 5.43], [2.128, 5.006, 12.478], [2.51, 1.845, 7.741], [8.825, 0.899, 10.045], [6.77, 5.766, 12.239], [0.523, 4.292, 10.484], [8.72, 1.949, 24.134], [3.336, 7.002, 19.909], [8.551, 10.666, 19.996], [10.187, 7.372, 18.457], [4.547, 1.886, 20.612], [8.69, 3.7, 22.179], [4.542, 3.615, 18.786], [7.545, 5.673, 19.623], [1.036, 8.935, 24.207], [5.13, 7.21, 18.698], [7.492, 8.684, 19.637], [2.068, 5.459, 20.358], [4.845, 5.437, 22.663], [8.724, 8.942, 24.143], [8.688, 10.688, 22.187], [9.873, 3.618, 18.597], [5.965, 3.691, 22.367], [3.475, 1.942, 24.145], [8.693, 7.199, 22.178], [7.333, 1.997, 20.402], [0.72, 7.194, 22.378], [3.074, 3.689, 20.183], [7.042, 3.526, 18.326], [9.853, 5.433, 20.514], [3.476, 8.932, 24.134], [7.434, 7.19, 23.76], [1.993, 1.928, 20.341], [10.1, 5.446, 22.665], [4.069, 2.24, 16.506], [7.035, 0.343, 18.498], [7.429, 3.695, 23.76], [3.441, 7.171, 22.185], [8.884, 7.26, 20.059], [3.132, 10.684, 20.111], [10.1, 8.94, 22.676], [3.435, 10.694, 22.189], [3.436, 3.682, 22.18], [3.474, 5.428, 24.14], [10.101, 1.943, 22.672], [1.034, 1.943, 24.202], [1.031, 5.443, 24.197], [7.432, 10.692, 23.768], [5.718, 9.16, 18.708], [5.315, 4.974, 16.782], [0.713, 3.693, 22.381], [2.185, 10.689, 23.777], [6.285, 8.938, 24.191], [0.714, 10.69, 22.394], [8.518, 3.739, 19.988], [5.788, 5.294, 18.74], [6.28, 5.442, 24.189], [5.067, 9.282, 16.77], [8.721, 5.45, 24.13], [3.46, 4.053, 16.899], [5.883, 1.958, 19.06], [6.291, 1.935, 14.624], [9.82, 1.865, 20.452], [2.184, 7.185, 23.77], [0.73, 9.144, 18.17], [2.181, 8.701, 19.58], [4.844, 1.942, 22.669], [9.861, 9.039, 20.57], [6.282, 1.948, 24.192], [9.888, 10.662, 18.447], [4.486, 0.384, 18.64], [4.852, 8.936, 22.667], [0.616, 1.957, 18.722], [5.96, 10.692, 22.383], [4.585, 9.047, 20.479], [2.184, 3.689, 23.768], [5.966, 7.187, 22.369], [4.667, 5.394, 20.513], [0.722, 2.149, 16.653], [1.136, 5.389, 14.264], [0.696, 5.39, 18.524], [2.822, 6.104, 18.057], [3.1, 0.334, 14.453], [3.348, 0.218, 16.637], [1.484, 9.192, 16.349], [2.97, 4.785, 15.14], [4.017, 3.855, 13.474], [4.878, 0.91, 13.427], [8.735, 1.402, 14.337], [1.788, 1.929, 14.078], [7.416, 9.73, 12.814], [5.891, 7.205, 14.277], [7.536, 5.183, 14.722], [5.301, 9.382, 12.96], [6.497, 0.177, 15.882], [2.01, 3.569, 18.388], [8.811, 2.908, 15.994], [3.727, 7.258, 16.346], [3.355, 7.931, 14.196], [1.962, 0.376, 18.364], [1.69, 9.134, 13.98], [6.844, 3.609, 15.874]]}, "run_times": ["melt and quench of 2 cells with the learned potential PET-MAD, 64 runs (168 atoms): 2,308 to 5,326 s each on 4 vCPUs (AMD EPYC, Intel Xeon).", "r²SCAN relaxation, 125 runs (168 atoms): 147 to 1,434 s each on 16 vCPUs (AMD EPYC, Intel Xeon).", "HSE06 single point, 4 runs (168 atoms): 546 to 1,213 s each on 16 vCPUs (AMD EPYC, Intel Xeon)."]}